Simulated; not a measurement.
{"formula": "CdAsP", "space_group": "I2_12_12_1", "property": "point defect", "of": {"defect": "O on P's site"}, "method": {"name": "r²SCAN supercell at one k-point, searched from several starting structures in PBEsol, corrected for its size, and set against HSE06's band edges", "program": "VASP 6.6.1, with our DFT code for the band edges and the permittivity, and pydefect 0.10.1 for the correction"}, "notes": ["Charges from +1 to −1 were calculated, in a supercell of 48 atoms whose images lie 11.2 Å apart. There, at one mean-value k-point, away from Γ, VASP relaxed twelve defect structures with PBEsol, and then, with r²SCAN, the best at each charge that the defect held. A relaxation stops, often at its first step in the second functional, once it is predicted to gain under 4 meV more in the first or 8 meV in the second, and that gain is counted. One that runs out of steps may have up to 50 meV left. The size correction (after Kumagai and Oba) uses a static permittivity of 13.0 to 17.0 by axis.", "O₂ is taken as no richer than at 1000 K and 1 bar, and all else is at 0 K."], "caution": "Some of these results are doubtful; see the notes after them.", "structure": {"cell": {"a": 4.594, "b": 7.627, "c": 8.175}, "sites": [["Cd", "4a", 0.1351, 0, 0.25], ["As", "4b", 0.25, 0.5579, 0], ["P", "4c", 0, 0.25, 0.6711]], "relaxed_in": "r²SCAN", "starting_structure": "a calculated one from the Materials Project"}, "values": {"host_band_gap_eV": 1.15, "stable_charges": [1, -1], "further_charges_may_be_stable": true, "transition_levels": [{"charges": "+1/-1", "above_valence_band_eV": 1.07, "below_conduction_band_eV": 0.08}], "formation_energy_with_fermi_level_at_valence_band_top_eV": {"+1": 1.54, "-1": 3.67}, "formation_energy_with_fermi_level_in_mid_gap_eV": 2.12, "growth_for_these_energies": {"favours_the_defect": "most", "chemical_potentials_from_elements_at_0_K_eV": {"O": -3.22, "P": -0.19}, "in_equilibrium_with": ["the phases into which the crystal would decompose, in its place", "solid CdAs₂ from the Materials Project", "solid CdP₂ from the Materials Project", "solid Cd₃As₂ from the Materials Project", "solid Cd₂P₂O₇ from the Materials Project"]}}, "ground_state": {"method": "r²SCAN", "program": "our DFT code", "energy_above_hull_meV_per_atom": 30, "magnetic_order": "none"}, "notes_on_the_results": {"notes": ["Aligned by the mean electrostatic potential, HSE06's valence-band top lies 0.20 eV below r²SCAN's, and its conduction-band bottom 0.12 eV above r²SCAN's, whose gap is 0.83 eV with the supercell's settings. Unless it is said below, a deep level stays put while those edges move, so its depth changes by that edge's shift.", "The level (+1/−1) takes more than one electron at once, but there the charge 0 lies 0.07 eV higher by a hydrogen-like estimate, so near that a negative U isn't shown.", "At a charge of +1, it has 2 As at 1.87 Å, where P had 2 As at 2.33 Å and 2 Cd at 2.62 Å (of which 2 Cd are now 3.00 to 3.14 Å away), and lies 0.4 Å off the site. At a charge of −1, it has 1 As at 1.81 Å and 2 Cd at 2.31 Å, where P had 2 As at 2.33 Å and 2 Cd at 2.62 Å (of which 1 As is now 3.33 Å away), and lies 0.6 Å off the site, and one Cd atom has moved 1.1 Å towards the defect's site.", "These energies put the crystal 30 meV per atom above its competing phases of other formulas, which is within the functional's error, so it is taken as level with them, which narrows the chemical potentials' range or fixes them.", "The level (+1/−1) lies so near the conduction-band bottom that the charge −1 may not be stable. Only the nearest neighbours are listed, so longer bonds may be left out.", "The remaining notes are on the crystal's structure and ground state.", "At its size, the gap in r²SCAN is typically 20 to 40% too narrow, by our tests, and can be under half the real one."], "on_the_method": {"known_error": "Twenty donors' levels were 0.15 eV from measured ones on average, but the seven deeper than 0.1 eV were 0.4 off and the worst 1.4; formation energies were 0.5 eV off for Schottky and Frenkel pairs, nearly all in halides, and a like calculation of neutral oxygen vacancies was 0.8 eV off."}}, "run_times": {"this_property": ["Our DFT code, r²SCAN single point (6 atoms, 75 k-points): 4 s on 4 vCPUs (AMD EPYC 9R45).", "Our DFT code, HSE06 single point with band energies (6 atoms, 144 k-points, bands at 2 k-points): 67 s on 16 vCPUs (Intel Xeon).", "Our DFT code, r²SCAN single point with band energies (6 atoms, 144 k-points, bands at 4 k-points): 5 s on 4 vCPUs (AMD EPYC).", "Our DFT code, r²SCAN DFPT Γ-point phonons, permittivity and Born charges with their ground state (6 atoms, 160 k-points, 640-point k-mesh for the density and further k-points of its own for the field's response): 50 s on 16 vCPUs (AMD EPYC).", "pydefect, finite-size charge corrections, 11 runs: 2 to 3 s each on 4 vCPUs (AMD EPYC), summing to 27 s.", "Its runs, timed or not, include those on the perfect crystal, and any on an element, but not those behind its hull of competing phases."]}}